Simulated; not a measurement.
{"formula": "NaMg2CoH8", "space_group": "P-3m1", "property": "band gap", "method": {"name": "HSE06, without phonons or spin–orbit coupling, but for the values that name the coupling", "program": "dft", "known_error": "In our tests on eight compounds of Cr, Fe, Co or Ni without moments, HSE06's gap was always wider than the measured one, by 0.5 to 2.3 eV, about as much as it lay above plain r²SCAN's."}, "notes": ["If this gap lies between the filled and the empty d levels of Co, HSE06 may overstate it, since in pyrite it sets such levels over 1 eV farther apart than GW does (Zhang and Jiang, 2021, Front. Chem. 9, 747972).", "HSE06's band edges were sought on its k-mesh, at points where the ground state's bands lie at or near their edges, and where its own levels pointed to a narrower gap. So a place that symmetry doesn't fix is usually taken from those bands, and is only rough.", "Coordinates of k are in the reciprocal axes of the conventional cell."], "values": {"band_gap_eV": 3.03, "gap_type": "indirect", "valence_top_at": "Γ", "conduction_bottom_at": "M", "least_direct_gap_eV": 3.86, "least_direct_gap_at": "near k = (0.41, 0, 0.17)", "band_gap_with_spin_orbit_eV": 3.04}, "structure": {"cell": {"a": 4.336, "c": 7.314}, "sites": [["Na", "1a", 0, 0, 0], ["Mg", "2d", "1/3", "2/3", 0.3585], ["Co", "1b", 0, 0, 0.5], ["H", "2d", "1/3", "2/3", 0.1129], ["H", "6i", 0.1606, 0.8394, 0.623]], "relaxed_in": "r²SCAN", "starting_structure": "a calculated one from the Alexandria database"}, "ground_state": {"method": "r²SCAN", "program": "dft", "energy_above_hull_meV_per_atom": 32, "band_gap_eV": 2.07, "magnetic_order": "none"}, "notes_on_the_results": {"notes": ["The gap with spin–orbit coupling is HSE06's, plus the 0.01 eV that the coupling adds to the gap in r²SCAN on this structure."]}, "run_times": {"this_property": ["HSE06 single point with band energies (12 atoms, 108 k-points, bands at 3 k-points): 30 s on 16 vCPUs (Intel Xeon).", "r²SCAN+SOC single point with band energies (12 atoms, 108 k-points, with a search for the band edges over many further k-points): 3 s on 16 vCPUs (AMD EPYC).", "Together these used 8.8 vCPU-minutes.", "Of these, the runs added for a study of the band edges with spin–orbit coupling (methods run: r²SCAN+SOC) used 48 vCPU-seconds.", "A calculation may also rest on runs that weren't added for it."]}}